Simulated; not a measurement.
{"series": "Films of NbB (space group Cmcm) with diffuse faces", "what_changes": "the face and the current's direction", "about": "These values are gathered from the members' own records, and the series may have further members that aren't given here. A pair of members is compared in the methods that have both. The methods disagree on it if two put it in opposite orders, each by more than any stated margin, and it's otherwise too close to tell if one is within that margin. Signs are counted likewise. A percentage is null where the mean size is within the margin. Agreement between methods doesn't show that they're right.", "quantities": [{"quantity": "the resistivity at 10 nm and 295 K, in µΩ cm", "methods_and_checks": ["Plane-wave PAW DFT, on perfect crystals, each at its functional's own 0 K lattice. Each film or square line is a flawless single crystal at 295 K, with the bulk's bands, and with walls that are assumed to scatter every electron diffusely. Grain boundaries, liners, surface states and confinement are left out, so the narrowest widths only show that model's limit. It's solved in the relaxation-time approximation, in which each state takes the transport time of the nearest patch of the Fermi surface in the bulk's full Boltzmann solution for scattering by phonons. A mean is over 192 evenly spread orientations, as for long grains in series. This model passed its lab check on elemental metals' films. With diffuse faces the main method differed from 16 measured rises in resistivity of thin single-crystal films, of 6 elemental metals and nearly all from one laboratory, by 39% on average (12 too low), where our limit for passing is 50%, and gave about half of the one magnet's. It differed from 12 less certain values by a factor of 1.5 on average. An earlier study of this model missed a stricter limit on more films. Lines are unchecked. No compound has a firm check. The indices count a conventional cell whose a, b and c are 3.30, 8.75 and 3.17 Å."], "members": [{"member": "(001), with the current along [100]", "r²SCAN": 24.8, "PBEsol": 23.2, "RPBE": 25.5, "r²SCAN with spin–orbit coupling": 25.4}, {"member": "(001), with the current at right angles to [100]", "r²SCAN": 15.4, "PBEsol": 14.5, "RPBE": 15.9, "r²SCAN with spin–orbit coupling": 15.7}, {"member": "(100), with the current along [001]", "r²SCAN": 14.6, "PBEsol": 13.8, "RPBE": 15.0, "r²SCAN with spin–orbit coupling": 15.0}, {"member": "(100), with the current at right angles to [001]", "r²SCAN": 14.2, "PBEsol": 13.3, "RPBE": 14.7, "r²SCAN with spin–orbit coupling": 14.4}, {"member": "(010), with the current along [001]", "r²SCAN": 14.8, "PBEsol": 13.9, "RPBE": 15.2, "r²SCAN with spin–orbit coupling": 15.3}, {"member": "(010), with the current at right angles to [001]", "r²SCAN": 23.6, "PBEsol": 21.9, "RPBE": 24.3, "r²SCAN with spin–orbit coupling": 24.3}, {"member": "(110), with the current along [001]", "r²SCAN": 14.5, "PBEsol": 13.7, "RPBE": 14.9, "r²SCAN with spin–orbit coupling": 14.9}, {"member": "(110), with the current at right angles to [001]", "r²SCAN": 15.2, "PBEsol": 14.3, "RPBE": 15.7, "r²SCAN with spin–orbit coupling": 15.5}, {"member": "(101), with the current along [10-1]", "r²SCAN": 16.8, "PBEsol": 15.7, "RPBE": 17.4, "r²SCAN with spin–orbit coupling": 17.4}, {"member": "(101), with the current at right angles to [10-1]", "r²SCAN": 14.4, "PBEsol": 13.5, "RPBE": 14.9, "r²SCAN with spin–orbit coupling": 14.7}, {"member": "(011), with the current along [100]", "r²SCAN": 24.6, "PBEsol": 23.1, "RPBE": 25.4, "r²SCAN with spin–orbit coupling": 25.2}, {"member": "(011), with the current at right angles to [100]", "r²SCAN": 15.2, "PBEsol": 14.3, "RPBE": 15.7, "r²SCAN with spin–orbit coupling": 15.5}, {"member": "(111), with the current along [10-1]", "r²SCAN": 17.0, "PBEsol": 15.9, "RPBE": 17.5, "r²SCAN with spin–orbit coupling": 17.5}, {"member": "(111), with the current at right angles to [10-1]", "r²SCAN": 14.9, "PBEsol": 14.0, "RPBE": 15.4, "r²SCAN with spin–orbit coupling": 15.2}], "agreement": {"margin": 0.2, "all methods": {"on_each_member's_sign": {"agree": 14, "disagree": 0}, "on_each_pair's_order": {"agree": 75, "disagree": 0, "too_close_to_tell": 16}}, "PBEsol against r²SCAN": {"on_each_member's_sign": {"agree": 14, "disagree": 0}, "on_each_pair's_order": {"agree": 78, "disagree": 0, "too_close_to_tell": 13}, "mean_difference": -1.06, "mean_absolute_difference_as_percent_of_the_mean_size": 6.2, "mean_absolute_difference_in_changes_between_members_as_percent_of_their_mean_size": 7.9}, "RPBE against r²SCAN": {"on_each_member's_sign": {"agree": 14, "disagree": 0}, "on_each_pair's_order": {"agree": 79, "disagree": 0, "too_close_to_tell": 12}, "mean_difference": 0.536, "mean_absolute_difference_as_percent_of_the_mean_size": 3.1, "mean_absolute_difference_in_changes_between_members_as_percent_of_their_mean_size": 3.3}, "r²SCAN with spin–orbit coupling against r²SCAN": {"on_each_member's_sign": {"agree": 14, "disagree": 0}, "on_each_pair's_order": {"agree": 77, "disagree": 0, "too_close_to_tell": 14}, "mean_difference": 0.429, "mean_absolute_difference_as_percent_of_the_mean_size": 2.5, "mean_absolute_difference_in_changes_between_members_as_percent_of_their_mean_size": 4.5}}}]}